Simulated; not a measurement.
{"step": "Ti(NH)I* → Ti(NH)* + I*", "face": "TiN(100)", "about": "Part of a network of reactions for the thermal atomic layer deposition of TiN on itself. The slab was cut from the crystal at rev-vdW-DF2's lattice (a = 4.230 Å), and is 6.4 Å thick, with its lowest 50% of atoms held and N and Ti outermost. In rev-vdW-DF2 it had the lowest surface energy of 6 endings with the film's own formula, of 6 low-index faces that aren't polar, each in its smallest cell. In rev-vdW-DF2's tests of this slab with Cl, CO and an adatom, a finer k-mesh than the energies' moved an energy of adsorption by up to 0.03 eV (1.4%), a wider cell (where the site was the same) by 0.010 eV (0.5%), and more held layers by 0.12 eV (6.2%), where the percentages are of those energies' mean size. Its low work function can bring the program's warning of density in the vacuum, but 7.5 Å more vacuum moved the energies of NH₃, NH₂ and Br by under 0.001 eV (0.1% of their binding). Vibrations are taken on a rigid slab, so by the reduced mass the stretch of a bond to one of its N, other than H's, can be a quarter or more too low.", "method": "Plane-wave PAW DFT in our DFT code. rev-vdW-DF2 made the structures and vibrations, from starts that learned potentials proposed, and r²SCAN+rVV10, optB88-vdW and RPBE are single points on those structures. optB88-vdW is close kin to rev-vdW-DF2, so their agreement shows little, and RPBE has no dispersion, so it binds large fragments too weakly. A star marks what is adsorbed. Each fragment is alone in its cell on a clean face, where a film that grows is crowded and rough. Energies are electronic, with no zero-point energy unless they say so. The slab is Ti48N48, with its lowest 48 atoms held, in a cell of 1.07 nm² by 22.5 Å, with a dipole correction. Its k-mesh is 2×2 shifted for structures and 3×3 for energies, which are extrapolated from a Gaussian smearing of 0.2 eV. Each energy had a search for lower electronic states. rev-vdW-DF2's also tested for a magnet, and the other methods have spin only where it found one. Wavenumbers are with the slab held still, so by the reduced mass the stretch of a bond to one of its atoms is too low, by up to about half where that atom is much the lighter. Reactants and products are each at their lowest found, and apart, from runs that aren't among those timed here. Atoms count as bonded within 1.22 times the sum of their covalent radii plus 0.1 Å, and hollows of different stacking aren't told apart.", "search": "The learned potential PET-MAD began 18 scans and 40 guesses with the bonds half made, and refined the lowest, which it also tried at 24 other places. Another learned potential climbed from 32 copies of the lowest tops. DFT tried 2 of the lowest paths, and a lower one may exist. Moves between sites and conformers are taken to be faster than the step. One calculator jumped between all these structures, which is the likely cause of any warning on its trajectory's energy.", "known_errors": ["Against 15 barriers of small molecules on Ru, Rh, Ir and NiAl, derived from measurements (three are those of functionals that match molecular beams, one of them RPBE), the mean absolute error was 0.41 eV (46% of the mean size) in rev-vdW-DF2, 0.50 (55%) in r²SCAN+rVV10, 0.35 (39%) in optB88-vdW and 0.16 (18%) in RPBE. On average rev-vdW-DF2 put the 7 from the gas 0.56 eV (77%) too low, the 5 splittings on the surface 0.29 eV (31%) too low and the 3 recombinations 0.28 eV (22%) too high. In rev-vdW-DF2, 29 differences between them of over 0.2 eV (0.87 on average) were 58% off, and 86% had the right sign. So rev-vdW-DF2 missed our pass mark (0.2 eV and 25%, with differences under 50% off and 85% right in sign). RPBE met it. Trends between faces are barely tested. No measured case had a halogen, a precursor or a large ligand, or was on Mo or a silicide.", "In all 26 whole reactions that were checked against tabulated enthalpies (of metal halides, carbonyls and RuO₄), all four methods put the way from the gaseous precursor to the film too far uphill, by a mean 1.6 to 1.9 eV a molecule (47% to 57% of the mean size). Their spread doesn't show this error, and how it's shared among the steps is unknown.", "A random 162 steps were searched again on PET-MAD alone, about three times as hard and from another seed. In rev-vdW-DF2 its top was over 0.1 eV lower (about 14% of a typical barrier) in 24, and that much higher in 11. Only 10 of the lower ones were converged saddles that lead to the products, and those were at most 0.5 eV lower.", "As a test of the program alone, VASP made r²SCAN+rVV10 single points on the same structures for 1099 steps of smaller fragments without spin. Its barriers differed from our DFT code's by a mean 0.004 eV (0.6% of their mean size), and by at most 0.03."], "outcome": "The top is a saddle that was converged on DFT's forces, with a negative curvature along its mode. DFT relaxations from its two sides gave the structures before and after it. Those could stop at 0.05 eV/Å, so either may be a shelf and no true minimum.", "top_above_the_reactants_eV": {"rev-vdW-DF2": 1.24, "r²SCAN+rVV10": 1.39, "optB88-vdW": 1.23, "RPBE": 1.33, "range": "0.16 eV, 12% of their mean size (0.16 eV without RPBE)"}, "reaction_energy_eV": {"rev-vdW-DF2": 1.29, "r²SCAN+rVV10": 1.42, "optB88-vdW": 1.27, "RPBE": 1.29, "range": "0.15 eV, 11% of their mean size (0.15 eV without RPBE)", "signs": "agree"}, "rates": {"about": "By transition-state theory, at kT/h over the highest in free energy of the top and the two sides, with no tunnelling, diffusion or count of equivalent paths. Where two fragments meet, a constant is per site, and is to be multiplied by both coverages. The adsorbate's atoms vibrate harmonically on a rigid slab, with imaginary modes and those under 50 cm⁻¹ raised to that, which understates the entropy of what is loosely bound.", "°C": [200, 300, 400], "forward": {"rev-vdW-DF2_zero_point_change_to_the_top_eV": -0.02, "rev-vdW-DF2_prefactor_over_the_top_at_300_°C_per_s": "2.5e+12", "log10_rate_constant_per_s": {"rev-vdW-DF2": [-0.7, 1.6, 3.2], "r²SCAN+rVV10": [-2.2, 0.4, 2.2], "optB88-vdW": [-0.5, 1.7, 3.3], "RPBE": [-1.6, 0.9, 2.6], "range": [1.7, 1.3, 1.1], "range_without_RPBE": [1.7, 1.3, 1.1]}}, "backward": {"rev-vdW-DF2_zero_point_change_to_the_top_eV": 0.01, "rev-vdW-DF2_prefactor_over_the_top_at_300_°C_per_s": "9.1e+11", "log10_rate_constant_per_s": {"rev-vdW-DF2": [12.3, 12.3, 12.2], "r²SCAN+rVV10": [12.2, 12.2, 12.1], "optB88-vdW": [12.3, 12.3, 12.2], "RPBE": [11.4, 11.5, 11.6], "range": [0.9, 0.8, 0.6], "range_without_RPBE": [0.1, 0.1, 0.1]}}}, "in_rev-vdW-DF2": {"apart": {"Ti(NH)I*": "Ti to 1 N and 4 Ti; I to 1 Ti; N to 1 Ti", "Ti(NH)*": "Ti to 1 N and 4 Ti; N to 1 Ti", "I*": "I to 1 Ti"}, "along_the_path": {"before": {"eV_against_the_top_on_the_structures_mesh": -0.91, "parting_Ti1–I2_Å": 2.68, "bonded": "Ti to 1 N and 4 Ti; I to 1 Ti; N to 1 Ti"}, "top": {"eV_against_the_top_on_the_structures_mesh": 0.0, "parting_Ti1–I2_Å": 4.15, "bonded": "Ti to 1 N and 4 Ti; I to 1 Ti; N to 1 Ti"}, "after": {"eV_against_the_top_on_the_structures_mesh": 0.0, "parting_Ti1–I2_Å": 4.49, "bonded": "Ti to 1 N and 4 Ti; I to 1 Ti; N to 1 Ti"}}, "at_the_top": {"bonds_to_the_slab_Å": {"Ti1–N(s)": [1.9], "Ti1–Ti(s)": [2.81, 2.86, 3.1, 3.14], "I2–Ti(s)": [2.86], "N3–Ti(s)": [2.02]}, "own_bonds_Å": {"Ti1–N3": 1.81, "N3–H4": 1.03}, "bader_charge_e": -0.44, "bader_charges_e": {"Ti1": 1.11, "I2": -0.63, "N3": -1.29, "H4": 0.37}, "work_function_eV": {"clean": 3.17, "with_it": 3.98}, "d_band_centre_of_the_bonded_atoms_when_clean_eV": 0.79, "largest_move_of_a_slab_atom_Å": 0.21, "wavenumbers_cm-1": "7i 34 69 96 147 155 302 321 417 541 721 3369", "structure_Å": "Ti1 0.00 0.00 1.94; I2 2.44 -3.24 2.81; N3 1.73 0.52 2.05; H4 2.43 0.20 2.73; Ti(s) -2.30 -0.25 -0.12; Ti(s) 0.29 -2.00 -0.08; Ti(s) 1.99 0.60 0.04; Ti(s) -0.60 2.32 -0.09; N(s) -0.16 0.16 0.05; Ti(s) 2.77 -3.57 -0.02"}}, "notes": ["In rev-vdW-DF2, r²SCAN+rVV10, optB88-vdW the top lies below the reactants or the products, so the barrier is only the rise to the higher of those."], "run_times": ["a search for a fragment's poses with the learned potential PET-MAD (100 atoms): 364 s on 16 vCPUs (AMD EPYC).", "a search for a step's saddles with the learned potential PET-MAD (100 atoms): 1,059 s on 16 vCPUs (AMD EPYC).", "rev-vdW-DF2 search for a saddle and its ends in our DFT code, with the learned potential PET-MAD choosing the steps (100 atoms): 1,913 s on 16 vCPUs (Intel Xeon).", "rev-vdW-DF2 relaxation of a slab in our DFT code (96 atoms): 72 s on 16 vCPUs (Intel Xeon).", "rev-vdW-DF2 single point on a slab in our DFT code, with a search for lower electronic states, 3 runs (96 to 100 atoms): 50 to 379 s each on 16 vCPUs (AMD EPYC, Intel Xeon).", "r²SCAN+rVV10 single point on a slab in our DFT code, with a search for lower electronic states, 2 runs (96 to 100 atoms): 131 to 342 s each on 16 vCPUs (AMD EPYC, Intel Xeon).", "optB88-vdW single point on a slab in our DFT code, with a search for lower electronic states, 2 runs (96 to 100 atoms): 58 to 105 s each on 16 vCPUs (AMD EPYC, Intel Xeon).", "RPBE single point on a slab in our DFT code, with a search for lower electronic states, 2 runs (96 to 100 atoms): 47 to 56 s each on 16 vCPUs (AMD EPYC, Intel Xeon).", "searches for saddles and their ends with a learned potential, and not DFT (100 atoms): 26 s on one shared H100.", "rev-vdW-DF2 force constants of an adsorbate by finite differences in our DFT code (100 atoms): 721 s on 16 vCPUs (Intel Xeon)."]}